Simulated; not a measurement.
{"material": "amorphous SiO₂/largely crystalline HfO₂ with an oxide layer of 75% Tm and 25% In", "family": "dipole layers between amorphous silica and largely crystalline hafnia", "design": {"dopant": "Tm", "codopant": "In", "share": 25}, "added_cations_1e14_per_cm2": {"In": 1.81, "Tm": 5.44}, "method": "Learned potentials made this structure. NEP89 quenched the two films, and PET-MAD relaxed them, and then, with every mass set to 25 u, melted the middle of the stack at 5000 K, held it at 3200 K for 4.5 ps, cooled it to 1400 K in 9 ps and then to 100 K, and relaxed it. r²SCAN in our DFT code at 500 eV (PAW, Γ point, dipole correction) then relaxed it for up to 12 steps, towards 0.12 eV/Å. Atoms tagged 0 stayed where the potentials put them, and those tagged 2 moved as one body. The undoped stacks' and crystalline oxides' values were calculated beforehand in our DFT code, with the same PAW files. A threshold shift is the vacuum step of a blank, which is the same stack with a layer of HfO₂, less this stack's. The learned potential is poor for open 4f shells, so it melted Lu in place of Tm, and only the DFT relaxation tells the two apart. There Tm is trivalent, with its 4f electrons held in the core, so their levels are left out of the gap.", "check_against_measurements": "This method missed its check: for six elements, differences between mean shifts were 0.32 V off, where 0.25 was allowed and predicting no change gives 0.44. That supports a large change's direction, and not its size. The other quantities are unchecked. No measured shift was compared for In. No measured shift was compared for Tm.", "limits": "There is no silicon channel, gate metal or fixed charge, and the layer was put at the interface by hand. The potentials have no explicit long-range electrostatics. PET-MAD's energies favour large dipoles more than r²SCAN's do, so it probably exaggerates differences between layers. The slab's free faces can set its gap. The melt's height is fixed by an assumed volume for each oxide, which the added thickness mostly repeats.", "note": "This is one small glass. Its step scatters from glass to glass by 0.6 to 1.2 V, depending on the layer, so only the mean of many is a prediction. A state's shares are as our DFT code divides it among the atoms, and another division would give other shares.", "caution": "Some of these results are doubtful; see the notes after them.", "zero_of_the_shifts": "The blank only adds HfO₂ to HfO₂, which should shift nothing, yet its vacuum step lies 0.26 ± 0.05 V from that of the stack with no layer, for an unknown cause. So the zero of these shifts is unsure by about that much, and those from the blank were mostly more negative than the measured ones. This layer's mean shift is negative from the blank and positive from the stack with no layer, so the calculation doesn't show which way it moves a threshold.", "threshold_shift_of_all_cells_V": {"mean": -0.171, "standard_error": 0.075, "cells": 128, "mean_from_the_stack_with_no_layer": 0.094}, "r2SCAN": {"vacuum_step_hafnia_less_silica_eV": -1.895, "slab_gap_eV": 3.828, "highest_filled_state_shares": {"O": 0.95, "Si": 0.03, "Hf": 0.0, "Tm": 0.02, "In": 0.0}, "lowest_empty_state_shares": {"O": 0.56, "Si": 0.02, "Hf": 0.08, "Tm": 0.04, "In": 0.3}, "threshold_shift_V": 0.433, "largest_force_left_eV_per_angstrom": 0.119, "dopants": {"In": {"effective_coordination_number": 4.4, "oxygen_bond_angstrom": 2.082, "share_of_its_oxygens_on_Si": 0.62, "share_of_its_oxygens_on_Hf": 0.62}, "Tm": {"effective_coordination_number": 5.45, "oxygen_bond_angstrom": 2.248, "share_of_its_oxygens_on_Si": 0.64, "share_of_its_oxygens_on_Hf": 0.44}}, "Si_O_Si_bridges": 39, "oxygens_on_one_Si": 18, "O_O_bonds": 0}, "structure_from_the_learned_potentials": {"cell_angstrom": [10.5, 10.5, 29.0], "elements": "O Si O O O O O O O O O O O Si Si Si O O Si Si O O O O Si Si O Si Si O Si O Si O O O O Si O Si Si O O O Si O O O O O Si O O O O O O O Si O Si O Si O O Si Si Si Si O O O Hf O O Hf Hf O O O O O O O O O O O O Hf O O O Hf O Hf O O O O O O Hf O Hf O O Hf Hf Hf O O Hf O O O Hf Hf O O O O Hf O Hf Hf O Hf O Hf O Hf O O Hf Hf O O O Hf O O O Hf Tm Tm In Tm O O Tm In O O O O O O O O Tm O O Tm", "tags": "01100111000100001100110111110001100100111000001010010110000111100011001111121122222111212221111211212221112211212222112211212122112221122211121211111111111111111111", "positions_angstrom": [[9.02, 7.674, 6.049], [7.432, 3.334, 12.896], [9.975, 9.661, 11.652], [6.569, 7.898, 8.659], [5.704, 0.952, 7.701], [1.663, 10.228, 10.314], [8.458, 6.533, 16.047], [2.936, 1.775, 9.568], [7.184, 9.766, 6.111], [5.627, 4.313, 5.483], [6.888, 3.154, 7.368], [10.426, 1.674, 10.825], [9.786, 10.264, 6.009], [10.114, 6.482, 6.387], [3.222, 9.884, 6.329], [6.782, 3.162, 5.739], [9.966, 7.111, 12.538], [2.245, 4.276, 14.265], [4.653, 4.762, 6.749], [9.652, 3.538, 6.024], [3.992, 3.825, 11.322], [8.504, 7.882, 10.432], [3.261, 10.345, 7.881], [5.517, 2.494, 9.775], [5.675, 4.296, 16.719], [2.019, 7.017, 9.925], [0.608, 7.768, 10.226], [9.897, 8.094, 11.217], [9.175, 4.836, 8.646], [6.327, 1.685, 5.249], [5.993, 0.391, 6.177], [6.986, 9.987, 10.332], [3.672, 7.716, 12.122], [0.166, 2.249, 5.882], [3.303, 5.57, 6.324], [0.344, 3.65, 12.454], [5.41, 5.811, 7.715], [2.508, 6.942, 6.741], [3.299, 7.85, 10.545], [4.077, 2.341, 10.582], [7.688, 8.876, 9.403], [2.224, 7.022, 8.334], [3.272, 8.268, 6.249], [9.987, 6.098, 7.979], [8.67, 9.215, 6.54], [1.891, 0.118, 5.708], [6.228, 4.427, 12.536], [4.352, 3.371, 7.585], [2.802, 1.426, 14.789], [10.084, 5.055, 5.577], [0.534, 0.724, 6.411], [9.898, 4.285, 9.996], [1.067, 7.062, 6.03], [4.604, 8.981, 12.556], [4.287, 1.338, 11.843], [8.748, 9.251, 8.161], [8.274, 3.358, 5.168], [9.363, 3.619, 7.607], [5.638, 2.512, 8.174], [1.314, 0.588, 12.859], [5.065, 5.071, 11.593], [5.117, 0.302, 14.437], [9.915, 3.182, 11.2], [4.597, 10.316, 5.609], [0.81, 0.624, 8.041], [6.348, 6.304, 8.914], [0.606, 0.316, 11.431], [1.593, 5.084, 15.533], [2.168, 0.381, 8.931], [7.698, 5.417, 8.91], [5.623, 5.847, 10.299], [1.951, 5.638, 10.711], [2.137, 9.821, 19.65], [0.23, 9.256, 20.144], [8.794, 8.909, 17.993], [2.038, 0.744, 23.4], [2.008, 4.884, 19.677], [7.214, 8.81, 20.198], [3.787, 7.143, 23.831], [3.786, 9.95, 23.772], [7.285, 9.952, 23.78], [7.288, 1.894, 23.83], [3.787, 4.701, 23.777], [7.266, 1.01, 16.676], [7.058, 0.789, 19.562], [3.777, 3.563, 20.195], [9.027, 4.747, 21.824], [3.97, 8.781, 15.843], [9.036, 7.469, 22.016], [9.036, 0.747, 23.402], [5.536, 9.995, 21.818], [2.365, 7.816, 13.092], [0.305, 3.465, 20.153], [5.425, 9.951, 19.666], [5.603, 5.882, 17.193], [2.037, 5.995, 23.404], [3.607, 6.054, 19.132], [10.349, 1.443, 16.092], [9.026, 9.996, 21.818], [5.321, 3.378, 18.115], [7.285, 4.703, 23.785], [5.536, 4.747, 21.823], [5.538, 0.746, 23.404], [7.368, 3.586, 20.03], [9.204, 4.889, 19.717], [3.84, 8.745, 20.224], [3.787, 1.891, 23.83], [0.288, 3.332, 22.304], [0.423, 2.396, 17.814], [7.34, 7.456, 17.53], [2.035, 4.743, 21.822], [4.822, 0.581, 17.845], [3.789, 8.581, 22.301], [2.038, 2.216, 22.012], [5.537, 7.468, 22.018], [2.034, 9.992, 21.817], [8.934, 10.36, 16.5], [7.518, 2.332, 18.306], [0.285, 9.951, 23.77], [0.288, 7.143, 23.83], [3.804, 0.759, 20.123], [7.221, 3.812, 16.72], [0.288, 8.58, 22.3], [4.853, 3.796, 15.484], [7.287, 3.337, 22.307], [8.824, 9.975, 19.746], [7.288, 7.145, 23.832], [3.788, 3.332, 22.304], [7.668, 6.123, 19.039], [3.63, 7.376, 17.435], [0.289, 1.892, 23.829], [9.036, 5.997, 23.407], [5.539, 2.219, 22.018], [0.342, 5.941, 19.365], [5.568, 10.048, 16.236], [5.538, 5.996, 23.408], [9.037, 2.22, 22.016], [0.286, 4.701, 23.775], [1.791, 1.01, 18.502], [3.639, 2.102, 18.708], [2.16, 3.507, 18.16], [2.037, 7.466, 22.014], [7.252, 8.982, 15.97], [7.287, 8.586, 22.304], [5.521, 5.038, 19.638], [1.303, 5.627, 12.67], [9.614, 7.564, 14.572], [5.996, 0.098, 12.096], [2.295, 8.573, 18.122], [8.407, 3.846, 14.064], [3.098, 9.826, 14.075], [8.978, 4.524, 15.881], [6.617, 1.956, 13.178], [0.549, 3.916, 16.158], [9.906, 9.444, 15.062], [2.533, 5.971, 16.472], [9.345, 1.038, 18.447], [5.558, 8.485, 18.005], [4.279, 6.211, 12.445], [0.452, 6.006, 14.789], [0.983, 2.256, 14.268], [8.346, 3.065, 11.59], [9.235, 3.618, 18.059], [4.51, 2.403, 13.986]]}, "structure_after_r2SCAN": {"cell_angstrom": [10.5, 10.5, 29.0], "elements": "O Si O O O O O O O O O O O Si Si Si O O Si Si O O O O Si Si O Si Si O Si O Si O O O O Si O Si Si O O O Si O O O O O Si O O O O O O O Si O Si O Si O O Si Si Si Si O O O Hf O O Hf Hf O O O O O O O O O O O O Hf O O O Hf O Hf O O O O O O Hf O Hf O O Hf Hf Hf O O Hf O O O Hf Hf O O O O Hf O Hf Hf O Hf O Hf O Hf O O Hf Hf O O O Hf O O O Hf Tm Tm In Tm O O Tm In O O O O O O O O Tm O O Tm", "tags": "01100111000100001100110111110001100100111000001010010110000111100011001111121122222111212221111211212221112211212222112211212122112221122211121211111111111111111111", "positions_angstrom": [[9.02, 7.674, 6.049], [7.468, 3.274, 12.757], [9.971, 9.568, 11.56], [6.569, 7.898, 8.659], [5.704, 0.952, 7.701], [1.689, 10.133, 10.269], [8.45, 6.472, 15.869], [2.888, 1.801, 9.563], [7.184, 9.766, 6.111], [5.627, 4.313, 5.483], [6.888, 3.154, 7.368], [10.418, 1.564, 10.67], [9.786, 10.264, 6.009], [10.114, 6.482, 6.387], [3.222, 9.884, 6.329], [6.782, 3.162, 5.739], [9.86, 7.009, 12.469], [2.218, 4.248, 14.038], [4.653, 4.762, 6.749], [9.652, 3.538, 6.024], [4.115, 3.721, 11.486], [8.518, 7.805, 10.347], [3.261, 10.345, 7.881], [5.497, 2.482, 9.775], [5.669, 4.292, 16.442], [2.115, 6.918, 9.915], [0.672, 7.57, 10.315], [9.887, 7.996, 11.16], [9.175, 4.836, 8.646], [6.327, 1.685, 5.249], [5.993, 0.391, 6.177], [7.026, 9.958, 10.327], [3.702, 7.642, 12.114], [0.166, 2.249, 5.882], [3.303, 5.57, 6.324], [0.339, 3.531, 12.306], [5.41, 5.811, 7.715], [2.508, 6.942, 6.741], [3.368, 7.771, 10.527], [4.064, 2.304, 10.571], [7.7, 8.854, 9.381], [2.224, 7.022, 8.334], [3.272, 8.268, 6.249], [9.987, 6.098, 7.979], [8.67, 9.215, 6.54], [1.891, 0.118, 5.708], [6.429, 4.519, 12.445], [4.352, 3.371, 7.585], [2.75, 1.442, 14.668], [10.084, 5.055, 5.577], [0.534, 0.724, 6.411], [9.913, 4.274, 9.981], [1.067, 7.062, 6.03], [4.603, 8.928, 12.524], [4.2, 1.21, 11.754], [8.748, 9.251, 8.161], [8.274, 3.358, 5.168], [9.363, 3.619, 7.607], [5.638, 2.512, 8.174], [1.264, 0.537, 12.758], [5.146, 5.058, 11.608], [5.061, 0.321, 14.252], [9.902, 3.06, 11.07], [4.597, 10.316, 5.609], [0.81, 0.624, 8.041], [6.348, 6.304, 8.914], [0.587, 0.228, 11.332], [1.608, 5.034, 15.334], [2.168, 0.381, 8.931], [7.698, 5.417, 8.91], [5.587, 5.805, 10.261], [2.138, 5.495, 10.63], [2.128, 9.753, 19.33], [0.231, 9.189, 19.835], [8.819, 8.886, 17.702], [2.04, 0.667, 23.077], [2.052, 4.844, 19.371], [7.222, 8.744, 19.87], [3.789, 7.065, 23.509], [3.789, 9.872, 23.45], [7.288, 9.874, 23.457], [7.291, 1.816, 23.508], [3.79, 4.623, 23.455], [7.268, 0.949, 16.406], [7.047, 0.734, 19.272], [3.791, 3.506, 19.893], [9.03, 4.67, 21.501], [3.98, 8.743, 15.612], [9.038, 7.391, 21.694], [9.039, 0.669, 23.08], [5.538, 9.918, 21.496], [2.347, 7.75, 13.004], [0.301, 3.351, 19.804], [5.428, 9.908, 19.357], [5.625, 5.861, 16.977], [2.04, 5.917, 23.082], [3.614, 6.017, 18.875], [10.302, 1.438, 15.892], [9.028, 9.918, 21.496], [5.295, 3.344, 17.804], [7.287, 4.625, 23.463], [5.538, 4.669, 21.5], [5.541, 0.668, 23.081], [7.36, 3.523, 19.731], [9.203, 4.844, 19.412], [3.842, 8.678, 19.894], [3.789, 1.813, 23.507], [0.29, 3.254, 21.982], [0.433, 2.388, 17.627], [7.356, 7.44, 17.302], [2.037, 4.665, 21.499], [4.834, 0.548, 17.556], [3.791, 8.503, 21.979], [2.04, 2.139, 21.69], [5.54, 7.39, 21.696], [2.037, 9.914, 21.494], [8.968, 10.351, 16.234], [7.5, 2.289, 18.006], [0.287, 9.873, 23.447], [0.29, 7.065, 23.507], [3.807, 0.702, 19.836], [7.197, 3.766, 16.422], [0.29, 8.502, 21.978], [4.826, 3.895, 15.191], [7.29, 3.259, 21.984], [8.824, 9.938, 19.445], [7.291, 7.067, 23.51], [3.79, 3.254, 21.981], [7.69, 6.079, 18.781], [3.651, 7.364, 17.158], [0.291, 1.814, 23.506], [9.038, 5.92, 23.085], [5.542, 2.141, 21.696], [0.358, 5.866, 19.098], [5.602, 10.007, 15.963], [5.541, 5.918, 23.085], [9.04, 2.142, 21.693], [0.288, 4.624, 23.453], [1.794, 0.955, 18.219], [3.639, 2.033, 18.415], [2.197, 3.465, 17.878], [2.039, 7.388, 21.692], [7.292, 8.931, 15.652], [7.289, 8.508, 21.982], [5.524, 4.986, 19.334], [1.184, 5.552, 12.481], [9.601, 7.54, 14.465], [5.968, 0.059, 12.061], [2.262, 8.52, 17.802], [8.544, 3.619, 13.902], [3.028, 9.838, 13.915], [9.008, 4.48, 15.666], [6.517, 1.997, 13.025], [0.592, 3.856, 15.97], [10.012, 9.423, 14.864], [2.568, 5.918, 16.25], [9.331, 1.028, 18.211], [5.582, 8.47, 17.714], [4.387, 6.189, 12.481], [0.422, 5.947, 14.654], [0.914, 2.242, 14.117], [8.334, 2.906, 11.437], [9.205, 3.601, 17.756], [4.384, 2.459, 13.76]]}, "notes_on_the_results": {"known_limit": "Where our DFT code holds a lanthanide's 4f shell in the core, it uses pslibrary's PAW files with an added f projector. That projector was set by agreement with VASP, so a repeat in VASP isn't wholly independent. "}, "run_times": ["melt and quench of 2 cells with the learned potential PET-MAD, 64 runs (164 atoms): 2,062 to 6,628 s each on 4 vCPUs (AMD EPYC, Intel Xeon).", "r²SCAN relaxation in our DFT code, 128 runs (164 atoms): 166 to 1,168 s each on 16 vCPUs (AMD EPYC, Intel Xeon).", "HSE06 single point in our DFT code, 4 runs (164 atoms): 522 to 1,091 s each on 16 vCPUs (AMD EPYC, Intel Xeon)."]}